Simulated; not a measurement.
{"formula": "ScGaS3", "space_group": "Pnma", "property": "relaxed structure and formation energy", "method": {"name": "r²SCAN", "program": "dft", "known_error": "On compounds other than oxides and halides in our tests, it missed measured formation enthalpies by 0.06 eV per atom and volumes by 1.6% on average. Its competing phases and elements may have used one too. Put on one zero, their energies agreed within 0.13 meV per atom in nine of ten, but about one magnetic run in fifty ended in another state."}, "notes": ["A learned potential took the relaxation's first steps, and DFT finished it. No distortion of lower symmetry was looked for, except any that an order of spins or orbitals brings, so the crystal may be unstable against one.", "The hull is built from a list of measured and predicted phases of these elements, in the same method. Most of those were relaxed by a learned potential and then loosely by DFT, which in a few left the potential's cell as it was.", "In our tests the cohesive energies of 22 transition metals missed by 0.4 eV per atom on average, and a compound carries its elements' errors in proportion.", "A label such as S1 counts that element's sites, in the structure's order.", "The formation energy is relative to hcp Sc (ferromagnetic in r²SCAN, unlike the real metal; the moments lower that metal by about 40 meV per Sc atom), α-Ga and orthorhombic S₈.", "Our list of phases has no other structure of this formula, so none was compared.", "The gap in r²SCAN is typically 20 to 30% too narrow, by our tests."], "structure": {"cell": {"a": 10.079, "b": 3.709, "c": 12.347}, "sites": [["Sc", "4c", 0.103, 0.25, 0.1149], ["Ga", "4c", 0.2689, 0.25, 0.7997], ["S", "4c", 0.0817, 0.25, 0.9017], ["S", "4c", 0.0995, 0.25, 0.3269], ["S", "4c", 0.2278, 0.25, 0.6181]], "relaxed_in": "r²SCAN", "before_relaxation": {"source": "a guess, made by putting other elements into another crystal's structure, and relaxing or resizing it with learned potentials", "space_group": "Pnma", "cell": {"a": 10.096, "b": 3.713, "c": 12.364}, "sites": [["Sc", "4c", 0.1041, 0.25, 0.1125], ["Ga", "4c", 0.2662, 0.25, 0.7967], ["S", "4c", 0.0799, 0.25, 0.9003], ["S", "4c", 0.1028, 0.25, 0.324], ["S", "4c", 0.2267, 0.25, 0.615]]}}, "values": {"formation_energy_eV_per_atom": -1.502, "energy_above_hull_meV_per_atom": 3, "cohesive_energy_eV_per_atom": 4.65, "band_gap_eV": 2.29, "gap_is_direct": false, "least_direct_gap_eV": 2.43, "density_g_per_cm3": 3.03, "volume_Å3_per_atom": 23.08, "magnetic_order": "none", "dimensions_of_bonding": 3, "is_polar": false, "nearest_neighbours_Å": {"Ga–S": 2.27, "Sc–S": 2.52}, "neighbours": {"Sc": "6 S (2 at 2.52, 1 at 2.62 and 3 at 2.64 Å) and 2 Ga at 3.21 Å [ScS₆ octahedron, angles 82 to 95°]", "Ga": "4 S (1 at 2.27, 1 at 2.28 and 2 at 2.30 Å) and 2 Sc at 3.21 Å [GaS₄ tetrahedron, angles 104 to 113°]", "S1": "1 Ga at 2.27 Å and 3 Sc at 2.64 Å", "S2": "2 Ga at 2.30 Å (107° apart) and 1 Sc at 2.62 Å", "S3": "1 Ga at 2.28 Å and 2 Sc at 2.52 Å"}, "shortest_distances_of_other_pairs_Å": {"Sc–Sc": 3.71, "Ga–Ga": 3.71}, "lowest_mixture_of_other_formulas": [{"formula": "Ga2S3", "space_group": "Cc", "share_of_atoms": 0.5, "formation_energy_eV_per_atom": -0.813, "structure_is_from": "the Materials Project"}, {"formula": "Sc2S3", "space_group": "Fddd", "share_of_atoms": 0.5, "formation_energy_eV_per_atom": -2.197, "structure_is_from": "the Materials Project"}], "energy_above_that_mixture_meV_per_atom": 3}, "notes_on_the_results": {"notes": ["Through its 6 S, Sc shares edges with 4 Sc and 2 Ga, and corners with 3 Ga. Through its 4 S, Ga shares edges with 2 Sc, and corners with 3 Sc and 2 Ga (Ga–S–Ga 107°).", "The relaxed crystal is itself among the listed phases, one built by analogy with a form of ScGaSe₃.", "No moments survive from a start with parallel spins.", "The band gap is indirect, from Γ to the zone-boundary point k = (0, 0.5, 0). The least direct gap lies at Γ. Here k is in the reciprocal axes of the conventional cell."]}, "run_times": {"relaxation_and_ground_state": ["The learned potential PET-MAD, first guess at the structure, which DFT may not use (20 atoms): 15 s on 4 vCPUs (AMD EPYC).", "r²SCAN single point, 2 runs (20 atoms): 19 s (20 k-points, spin-polarised) and 22 s (80 k-points) on 4 vCPUs (AMD EPYC).", "r²SCAN relaxation (20 atoms, 20 k-points, 5 steps): 32 s on 4 vCPUs (AMD EPYC).", "r²SCAN single point with band energies (20 atoms, 20 k-points, bands at 53 k-points): 11 s on 16 vCPUs (AMD EPYC).", "r²SCAN single point with band energies (20 atoms, 20 k-points, bands at 8 k-points): 13 s on 4 vCPUs (AMD EPYC).", "Together these used 9.7 vCPU-minutes."]}}